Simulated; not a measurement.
{"material": "amorphous SiO₂/largely crystalline HfO₂ with an oxide layer of 50% La and 50% Pr", "family": "dipole layers between amorphous silica and largely crystalline hafnia", "design": {"dopant": "Pr", "codopant": "La", "share": 50}, "added_cations_1e14_per_cm2": {"La": 3.63, "Pr": 3.63}, "method": "Learned potentials made this structure. NEP89 quenched the two films, and PET-MAD relaxed them, and then, with every mass set to 25 u, melted the middle of the stack at 5000 K, held it at 3200 K for 4.5 ps, cooled it to 1400 K in 9 ps and then to 100 K, and relaxed it. r²SCAN in our DFT code at 500 eV (PAW, Γ point, dipole correction) then relaxed it for up to 12 steps, towards 0.12 eV/Å. Atoms tagged 0 stayed where the potentials put them, and those tagged 2 moved as one body. The undoped stacks' and crystalline oxides' values were calculated beforehand in our DFT code, with the same PAW files. A threshold shift is the vacuum step of a blank, which is the same stack with a layer of HfO₂, less this stack's. The learned potential is poor for open 4f shells, so it melted La in place of Pr, and only the DFT relaxation tells the two apart. There Pr is trivalent, with its 4f electrons held in the core, so their levels are left out of the gap.", "check_against_measurements": "This method missed its check: for six elements, differences between mean shifts were 0.32 V off, where 0.25 was allowed and predicting no change gives 0.44. That supports a large change's direction, and not its size. The other quantities are unchecked. No measured shift was compared for Pr.", "limits": "There is no silicon channel, gate metal or fixed charge, and the layer was put at the interface by hand. The potentials have no explicit long-range electrostatics. PET-MAD's energies favour large dipoles more than r²SCAN's do, so it probably exaggerates differences between layers. The slab's free faces can set its gap. The melt's height is fixed by an assumed volume for each oxide, which the added thickness mostly repeats.", "note": "This is one small glass. Its step scatters from glass to glass by 0.6 to 1.2 V, depending on the layer, so only the mean of many is a prediction. A state's shares are as our DFT code divides it among the atoms, and another division would give other shares.", "caution": "Some of these results are doubtful; see the notes after them.", "zero_of_the_shifts": "The blank only adds HfO₂ to HfO₂, which should shift nothing, yet its vacuum step lies 0.26 ± 0.05 V from that of the stack with no layer, for an unknown cause. So the zero of these shifts is unsure by about that much, and those from the blank were mostly more negative than the measured ones.", "threshold_shift_of_all_cells_V": {"mean": -0.665, "standard_error": 0.074, "cells": 126, "mean_from_the_stack_with_no_layer": -0.4}, "r2SCAN": {"vacuum_step_hafnia_less_silica_eV": -0.856, "slab_gap_eV": 4.081, "highest_filled_state_shares": {"Si": 0.0, "O": 0.93, "Hf": 0.06, "La": 0.01, "Pr": 0.0}, "lowest_empty_state_shares": {"Si": 0.01, "O": 0.17, "Hf": 0.01, "La": 0.78, "Pr": 0.03}, "threshold_shift_V": -0.77, "largest_force_left_eV_per_angstrom": 0.077, "dopants": {"La": {"effective_coordination_number": 5.66, "oxygen_bond_angstrom": 2.467, "share_of_its_oxygens_on_Si": 0.59, "share_of_its_oxygens_on_Hf": 0.59}, "Pr": {"effective_coordination_number": 5.52, "oxygen_bond_angstrom": 2.434, "share_of_its_oxygens_on_Si": 0.79, "share_of_its_oxygens_on_Hf": 0.37}}, "Si_O_Si_bridges": 36, "oxygens_on_one_Si": 24, "O_O_bonds": 0}, "structure_from_the_learned_potentials": {"cell_angstrom": [10.5, 10.5, 30.0], "elements": "Si Si O O Si O O Si O Si Si Si O O O O Si Si O O O O Si O O O O O Si O Si O O O O O Si O Si O Si O O O O O O O O O Si O Si Si Si Si O Si O O O O O Si Si O O O O O O Si O O O O O O Hf O O O O O Hf O O Hf O Hf O O Hf O O O Hf Hf O Hf Hf O O Hf O O O O Hf Hf O Hf Hf Hf O O O O Hf O O O O O O O Hf O Hf Hf O O Hf O O O O Hf Hf Hf O Hf O O O O O O La La Pr O Pr O O O La Pr La O O O Pr O", "tags": "10011110111001011101001010100101101010011100011111101000111000010011101011221221211222222111112112122221121222212121111222111111212221212121112211111111111111111111", "positions_angstrom": [[2.497, 9.604, 16.986], [10.06, 7.42, 6.542], [2.42, 7.739, 7.681], [3.721, 8.12, 10.062], [0.851, 4.904, 13.636], [0.666, 3.466, 9.688], [6.59, 3.772, 10.692], [6.4, 3.985, 7.089], [5.259, 0.397, 13.525], [0.96, 7.895, 19.88], [9.234, 10.11, 13.923], [7.18, 6.887, 6.236], [9.618, 8.591, 7.594], [1.802, 0.663, 10.979], [2.889, 2.609, 8.605], [0.742, 9.153, 9.861], [1.341, 0.165, 12.516], [7.871, 3.602, 9.728], [6.654, 5.325, 6.146], [2.224, 9.39, 12.982], [2.307, 5.9, 5.885], [6.117, 7.909, 5.506], [5.397, 4.755, 11.166], [0.992, 3.598, 7.079], [4.105, 4.245, 10.291], [8.722, 7.001, 5.677], [3.575, 7.048, 12.357], [6.251, 1.048, 8.653], [8.091, 9.01, 7.959], [5.291, 4.379, 12.729], [3.432, 8.661, 8.531], [0.409, 6.171, 10.048], [0.546, 6.536, 19.06], [0.709, 1.144, 8.526], [8.29, 2.015, 9.748], [4.889, 4.062, 7.658], [0.081, 4.707, 10.523], [2.571, 5.163, 8.36], [4.986, 8.916, 6.131], [5.632, 6.342, 10.868], [1.463, 0.013, 9.468], [2.175, 4.134, 14.155], [0.806, 8.001, 5.638], [0.138, 6.085, 7.303], [6.625, 2.439, 6.508], [6.786, 7.594, 17.092], [7.711, 9.903, 13.311], [1.0, 6.508, 14.001], [1.535, 1.5, 13.388], [8.974, 4.447, 10.541], [6.304, 10.145, 12.538], [2.778, 10.134, 8.524], [4.68, 7.594, 11.326], [1.266, 2.675, 8.414], [3.678, 4.028, 8.725], [6.469, 0.862, 7.028], [6.616, 0.606, 11.252], [6.497, 6.228, 16.303], [9.385, 1.027, 14.757], [7.447, 4.266, 8.288], [7.717, 10.283, 6.972], [4.834, 8.659, 7.737], [3.55, 8.438, 5.444], [7.328, 0.682, 9.802], [1.484, 5.181, 7.134], [7.299, 7.582, 7.722], [10.272, 10.111, 12.634], [7.954, 9.708, 9.444], [10.023, 4.383, 14.447], [5.354, 0.035, 6.103], [5.037, 6.166, 15.531], [2.321, 7.546, 6.066], [2.928, 9.803, 18.589], [6.886, 0.561, 16.752], [3.625, 4.373, 24.505], [6.071, 7.867, 24.553], [5.016, 1.107, 20.439], [6.39, 6.115, 22.74], [7.507, 0.867, 23.02], [9.499, 8.939, 15.039], [3.67, 6.112, 22.544], [10.289, 7.82, 21.012], [10.285, 4.192, 20.104], [8.924, 9.615, 22.544], [7.508, 4.366, 23.026], [8.878, 7.867, 24.501], [3.624, 0.868, 24.496], [2.259, 7.864, 23.022], [6.066, 0.863, 24.545], [5.171, 0.828, 15.668], [5.115, 4.442, 20.846], [5.652, 9.704, 18.97], [1.313, 0.824, 19.14], [8.291, 9.289, 18.772], [8.872, 0.869, 24.497], [0.482, 9.298, 19.18], [9.302, 5.978, 20.49], [10.172, 6.115, 24.13], [3.404, 2.091, 15.274], [2.259, 4.366, 23.027], [4.924, 9.613, 24.124], [6.389, 2.617, 22.738], [1.144, 9.616, 22.742], [6.12, 1.202, 18.669], [3.779, 9.709, 15.94], [6.069, 4.362, 24.556], [2.487, 4.439, 20.885], [8.918, 2.62, 22.544], [4.921, 6.114, 24.132], [2.256, 0.867, 23.025], [3.669, 2.623, 22.546], [1.406, 4.54, 18.865], [7.51, 7.865, 23.026], [3.826, 2.812, 20.434], [1.14, 6.114, 22.735], [2.553, 0.834, 20.824], [4.562, 1.393, 17.428], [2.403, 7.844, 20.633], [9.101, 2.412, 20.283], [8.876, 4.373, 24.502], [3.672, 9.613, 22.54], [1.139, 2.616, 22.735], [5.556, 6.208, 19.071], [4.955, 7.959, 20.627], [1.388, 0.336, 16.934], [10.131, 1.741, 18.394], [6.654, 7.939, 19.158], [3.15, 5.451, 18.601], [10.171, 9.614, 24.131], [4.009, 6.098, 20.392], [0.821, 7.863, 24.552], [0.815, 0.867, 24.554], [4.921, 2.616, 24.131], [7.849, 0.777, 20.815], [0.819, 4.363, 24.552], [0.836, 4.565, 16.948], [3.628, 7.866, 24.494], [4.085, 9.754, 20.341], [10.17, 2.616, 24.129], [6.644, 4.519, 19.291], [8.136, 6.086, 18.949], [9.182, 9.634, 20.524], [6.395, 9.614, 22.732], [8.918, 6.117, 22.544], [10.406, 0.839, 20.677], [0.674, 4.625, 12.052], [2.333, 2.662, 18.864], [7.789, 5.952, 15.266], [3.683, 2.547, 13.111], [0.957, 2.38, 15.532], [9.12, 10.402, 16.961], [6.488, 4.765, 17.115], [3.27, 7.687, 14.635], [1.811, 8.185, 16.527], [5.887, 2.73, 15.045], [5.141, 3.167, 18.825], [4.264, 3.91, 16.786], [10.127, 6.49, 16.02], [7.36, 4.0, 14.133], [5.624, 8.757, 11.968], [7.897, 4.359, 20.918], [7.767, 7.905, 20.906], [1.318, 7.659, 11.406], [7.626, 2.636, 18.903]]}, "structure_after_r2SCAN": {"cell_angstrom": [10.5, 10.5, 30.0], "elements": "Si Si O O Si O O Si O Si Si Si O O O O Si Si O O O O Si O O O O O Si O Si O O O O O Si O Si O Si O O O O O O O O O Si O Si Si Si Si O Si O O O O O Si Si O O O O O O Si O O O O O O Hf O O O O O Hf O O Hf O Hf O O Hf O O O Hf Hf O Hf Hf O O Hf O O O O Hf Hf O Hf Hf Hf O O O O Hf O O O O O O O Hf O Hf Hf O O Hf O O O O Hf Hf Hf O Hf O O O O O O La La Pr O Pr O O O La Pr La O O O Pr O", "tags": "10011110111001011101001010100101101010011100011111101000111000010011101011221221211222222111112112122221121222212121111222111111212221212121112211111111111111111111", "positions_angstrom": [[2.083, 9.646, 16.744], [10.06, 7.42, 6.542], [2.42, 7.739, 7.681], [3.653, 8.069, 10.03], [0.678, 5.008, 13.525], [0.636, 3.473, 9.661], [6.513, 3.763, 10.647], [6.4, 3.985, 7.089], [5.012, 0.398, 13.414], [0.53, 8.031, 19.551], [9.007, 10.189, 13.754], [7.18, 6.887, 6.236], [9.618, 8.591, 7.594], [1.755, 0.706, 10.939], [2.889, 2.609, 8.605], [0.715, 9.176, 9.839], [1.125, 0.192, 12.408], [7.826, 3.58, 9.742], [6.654, 5.325, 6.146], [1.941, 9.379, 12.882], [2.307, 5.9, 5.885], [6.117, 7.909, 5.506], [5.343, 4.742, 11.158], [0.992, 3.598, 7.079], [4.039, 4.237, 10.299], [8.722, 7.001, 5.677], [3.431, 7.001, 12.281], [6.251, 1.048, 8.653], [8.091, 9.01, 7.959], [5.188, 4.364, 12.701], [3.432, 8.661, 8.531], [0.21, 6.175, 9.93], [0.103, 6.682, 18.721], [0.709, 1.144, 8.526], [8.254, 1.995, 9.789], [4.889, 4.062, 7.658], [0.009, 4.715, 10.464], [2.571, 5.163, 8.36], [4.986, 8.916, 6.131], [5.565, 6.326, 10.856], [1.456, 0.018, 9.451], [1.979, 4.276, 14.165], [0.806, 8.001, 5.638], [0.138, 6.085, 7.303], [6.625, 2.439, 6.508], [6.344, 7.78, 16.772], [7.491, 9.862, 13.226], [0.784, 6.63, 13.804], [1.274, 1.539, 13.274], [8.926, 4.387, 10.587], [6.091, 10.15, 12.473], [2.778, 10.134, 8.524], [4.578, 7.546, 11.305], [1.266, 2.675, 8.414], [3.678, 4.028, 8.725], [6.469, 0.862, 7.028], [6.471, 0.591, 11.197], [6.151, 6.401, 15.987], [9.054, 1.138, 14.542], [7.447, 4.266, 8.288], [7.717, 10.283, 6.972], [4.834, 8.659, 7.737], [3.55, 8.438, 5.444], [7.295, 0.663, 9.816], [1.484, 5.181, 7.134], [7.299, 7.582, 7.722], [10.029, 10.212, 12.466], [7.938, 9.699, 9.446], [9.782, 4.496, 14.19], [5.354, 0.035, 6.103], [4.681, 6.31, 15.252], [2.321, 7.546, 6.066], [2.508, 9.888, 18.328], [6.538, 0.725, 16.554], [3.183, 4.52, 24.152], [5.629, 8.015, 24.199], [4.612, 1.27, 20.183], [5.948, 6.263, 22.387], [7.065, 1.015, 22.667], [9.324, 9.055, 14.897], [3.228, 6.26, 22.191], [9.87, 7.965, 20.693], [9.859, 4.34, 19.788], [8.482, 9.762, 22.19], [7.066, 4.514, 22.673], [8.436, 8.015, 24.148], [3.182, 1.016, 24.142], [1.817, 8.012, 22.669], [5.624, 1.01, 24.192], [4.771, 0.888, 15.535], [4.701, 4.586, 20.498], [5.275, 9.856, 18.728], [0.926, 0.957, 18.814], [7.882, 9.383, 18.459], [8.43, 1.017, 24.144], [0.048, 9.439, 18.863], [8.859, 6.145, 20.143], [9.73, 6.262, 23.776], [3.021, 2.126, 15.131], [1.817, 4.514, 22.673], [4.482, 9.761, 23.771], [5.947, 2.765, 22.385], [0.702, 9.763, 22.389], [5.786, 1.344, 18.456], [3.383, 9.75, 15.736], [5.627, 4.51, 24.203], [2.069, 4.574, 20.536], [8.476, 2.768, 22.191], [4.479, 6.261, 23.779], [1.814, 1.015, 22.671], [3.227, 2.771, 22.192], [0.99, 4.674, 18.564], [7.068, 8.012, 22.672], [3.433, 2.954, 20.085], [0.698, 6.262, 22.382], [2.136, 0.98, 20.485], [4.157, 1.397, 17.29], [1.964, 7.961, 20.308], [8.7, 2.588, 19.954], [8.434, 4.52, 24.149], [3.23, 9.76, 22.186], [0.697, 2.763, 22.382], [5.125, 6.334, 18.69], [4.533, 8.078, 20.292], [0.98, 0.372, 16.651], [9.762, 1.876, 17.991], [6.223, 8.07, 18.826], [2.722, 5.601, 18.265], [9.729, 9.762, 23.778], [3.592, 6.236, 20.041], [0.379, 8.011, 24.199], [0.373, 1.015, 24.2], [4.479, 2.763, 23.778], [7.41, 0.93, 20.418], [0.377, 4.511, 24.199], [0.436, 4.682, 16.671], [3.186, 8.014, 24.141], [3.694, 9.9, 20.04], [9.728, 2.764, 23.776], [6.244, 4.673, 18.932], [7.722, 6.237, 18.581], [8.767, 9.77, 20.185], [5.953, 9.762, 22.379], [8.476, 6.265, 22.19], [9.979, 1.001, 20.313], [0.751, 4.691, 11.935], [1.929, 2.798, 18.505], [7.488, 6.162, 15.013], [3.397, 2.647, 12.988], [0.609, 2.476, 15.388], [8.758, 10.555, 16.719], [6.168, 4.886, 16.722], [2.964, 7.762, 14.485], [1.418, 8.213, 16.33], [5.42, 2.782, 14.906], [4.768, 3.304, 18.484], [3.849, 4.053, 16.454], [9.836, 6.722, 15.772], [7.129, 3.988, 14.246], [5.461, 8.742, 11.926], [7.468, 4.533, 20.573], [7.353, 8.017, 20.564], [1.264, 7.586, 11.288], [7.272, 2.83, 18.558]]}, "notes_on_the_results": {"known_limit": "Where our DFT code holds a lanthanide's 4f shell in the core, it uses pslibrary's PAW files with an added f projector. That projector was set by agreement with VASP, so a repeat in VASP isn't wholly independent. "}, "run_times": ["melt and quench of 2 cells with the learned potential PET-MAD, 64 runs (164 atoms): 2,612 to 6,873 s each on 4 vCPUs (AMD EPYC, Intel Xeon).", "r²SCAN relaxation in our DFT code, 126 runs (164 atoms): 172 to 1,145 s each on 16 vCPUs (AMD EPYC, Intel Xeon).", "HSE06 single point in our DFT code, 4 runs (164 atoms): 485 to 807 s each on 16 vCPUs (AMD EPYC, Intel Xeon)."]}